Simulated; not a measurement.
{"formula": "K3PuO4", "space_group": "Cmmm", "property": "Bader charges", "method": {"name": "r²SCAN+U (U = 1 eV on Pu), with Bader's analysis of the density", "program": "our DFT code", "known_error": "In our tests on over 100 crystals, our DFT code's and VASP's mean charges of an element differed by 0.01 e in the median, and by about 0.3 e at most, in perchlorates, where our DFT code's match a calculation with all the electrons."}, "notes": ["Sites are numbered by element in the order of the structure's list, and are given only where an element's atoms differ by 0.05 e or more.", "A Bader charge is not an oxidation state: in a salt it's usually smaller, and in an alloy it also counts how the atoms share the space.", "Our own script averages the atoms' charges, and gives any maximum of the density on a bond between two like atoms of a non-metal or metalloid to those atoms.", "The values leave out spin–orbit coupling.", "The remaining notes are on the crystal's structure and ground state.", "r²SCAN+U can choose the wrong magnetic order, or give one to a crystal that really has none."], "caution": "The crystal's structure or ground state is in some doubt; see the notes after the results.", "values": {"mean_charges_e": {"K": 0.82, "Pu": 2.48, "O": -1.24}, "charges_of_unlike_sites_e": {"O1": -1.34, "O2": -1.14}, "mean_basin_volumes_Å3": {"K": 19.8, "Pu": 15.7, "O": 16.5}}, "structure": {"cell": {"a": 7.328, "b": 10.792, "c": 3.565}, "sites": [["K", "2a", 0, 0, 0], ["K", "4f", 0.25, 0.25, 0.5], ["Pu", "2b", 0.5, 0, 0], ["O", "4h", 0.2963, 0, 0.5], ["O", "4i", 0, 0.3186, 0]], "relaxed_in": "r²SCAN+U (U = 1 eV on Pu)", "starting_structure": "a calculated one from the Open Quantum Materials Database"}, "ground_state": {"method": "r²SCAN+U", "program": "our DFT code", "energy_above_hull_meV_per_atom": 0, "magnetic_order": "antiferromagnetic"}, "notes_on_the_results": {"notes": ["The remaining notes are on the crystal's structure and ground state.", "The ground state's moments on plutonium are the spins alone, without the orbital moments that spin–orbit coupling brings. The real moments on plutonium, and their order, may be quite different, or they may vanish.", "An order of the f orbitals strains the crystal by up to 0.2%, which is averaged out in the structure that is given."]}, "run_times": {"this_property": ["Our DFT code, r²SCAN+U single point with Bader charges (16 atoms, 147 k-points, spin-polarised): 39 s on 16 vCPUs (Intel Xeon)."]}}